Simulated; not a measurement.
{"formula": "Pb3CrO6", "space_group": "Cmc2_1", "property": "band gap", "method": {"name": "HSE06, without phonons or spin–orbit coupling, but for the values that name the coupling", "program": "dft", "known_error": "We have no test on chromates, and in our tests on 35 oxides of other early transition metals with wide gaps, HSE06 lay 1.0 eV above the measured edge of absorption on average."}, "notes": ["The chromate ion also absorbs light below this gap, by an excitation within the ion, so the gap is no edge of absorption.", "HSE06's band edges were sought on its k-mesh, at points where the ground state's bands lie at or near their edges, and where its own levels pointed to a narrower gap. So a place that symmetry doesn't fix is usually taken from those bands, and is only rough.", "The change that spin–orbit coupling makes to the gap is from HSE06 made self-consistent with it.", "Coordinates of k are in the reciprocal axes of the conventional cell."], "structure": {"cell": {"a": 9.213, "b": 12.202, "c": 6.003}, "sites": [["Pb", "4a", 0, 0.1005, 0], ["Pb", "8b", 0.2045, 0.4067, 0.0163], ["Cr", "4a", 0, 0.304, 0.5549], ["O", "4a", 0, 0.2845, 0.2879], ["O", "4a", 0, 0.4366, 0.6155], ["O", "8b", 0.1452, 0.2465, 0.6673], ["O", "8b", 0.1578, 0.0058, 0.2589]], "relaxed_in": "r²SCAN+rVV10", "starting_structure": "a calculated one from the Alexandria database"}, "values": {"band_gap_eV": 2.25, "gap_type": "indirect, but nearly direct", "valence_top_at": "near k = (0.44, 0, 0)", "conduction_bottom_at": "near k = (0.71, 0, 0)", "least_direct_gap_eV": 2.26, "least_direct_gap_at": "near k = (0.67, 0, 0)", "band_gap_with_spin_orbit_eV": 2.24, "least_direct_gap_with_spin_orbit_eV": 2.25}, "ground_state": {"method": "r²SCAN+rVV10", "program": "dft", "energy_above_hull_meV_per_atom": 23, "band_gap_eV": 1.51, "band_gap_with_spin_orbit_eV": 1.52, "magnetic_order": "none"}, "notes_on_the_results": {"notes": ["At their nearest, the two edges' k-points lie 0.18 Å⁻¹ apart."]}, "run_times": {"this_property": ["HSE06 single point with band energies (20 atoms, 36 k-points, bands at 6 k-points): 70 s on 16 vCPUs (AMD EPYC).", "HSE06 single point with band energies (20 atoms, 3×3×3 k-mesh, bands at 2 k-points): 22 s on 16 vCPUs (Intel Xeon).", "HSE06+SOC single point with band energies (20 atoms, 3×3×3 k-mesh, bands at 2 k-points): 1.7 min on 32 vCPUs (AMD EPYC).", "Together these used 79 vCPU-minutes."]}}